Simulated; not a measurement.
{"formula": "Fe3Al2Si3O12", "space_group": "Ia-3d", "property": "relaxed structure and ground state", "method": {"name": "PBE+D3", "program": "dft", "in_general": "The crystal is relaxed with density functional theory in a plane-wave PAW code, using PBE+D3, with spin. That is PBE, a GGA functional, with the D3(BJ) correction for dispersion forces. DFT starts from a learned potential's guess (PET-MAD or PET-OMat) where that lies near the starting structure, and from the starting structure too where the guess goes far. A few collinear magnetic orders are tried wherever a moment survives, and the relaxation keeps the starting symmetry unless such an order lowers it. All this is at 0 K, for perfectly ordered crystals, without zero-point energy, spin–orbit coupling or a Hubbard U."}, "caution": "Some of these results are doubtful; see the notes after them.", "values": {"volume_Å3_per_atom": 9.61, "density_g_per_cm3": 4.3, "formation_energy_eV_per_atom": -2.289, "band_gap_eV": 0.1, "least_direct_gap_eV": 0.1, "magnetic_order": "ferrimagnetic", "net_spin_moment_μB_per_formula_unit": 4.0, "largest_atomic_spin_moment_μB": 3.46}, "structure": {"cell": {"a": 11.542}, "sites": [["Fe", "24c", 0.125, 0, 0.25], ["Al", "16a", 0, 0, 0], ["Si", "24d", 0.375, 0, 0.25], ["O", "96h", 0.0338, 0.05, 0.6526]], "relaxed_in": "PBE+D3", "starting_structure": "a measured one from the Crystallography Open Database", "before_relaxation": {"space_group": "Ia-3d", "cell": {"a": 11.525}, "sites": [["Fe", "24c", 0.125, 0, 0.25], ["Al", "16a", 0, 0, 0], ["Si", "24d", 0.375, 0, 0.25], ["O", "96h", 0.034, 0.049, 0.6528]]}}, "measured": ["Measured at 293 K: a = 11.525 Å (Physics and Chemistry of Minerals 19, 121, 1992; COD 9006109). That crystal was made under high pressure. The relaxed volume is 0.4% larger. In the measured cell, the relaxed fractional coordinates put every atom within 0.02 Å of its measured place."], "notes_on_the_results": {"notes": ["Relaxed Fe₃Al₂Si₃O₁₂: space group Ia-3d, 80 atoms in the primitive cell, 9.61 Å³ per atom, 4.30 g/cm³", "Neighbours: Fe has 8 O (4 at 2.23 and 4 at 2.36 Å). Al has 6 O at 1.89 Å [AlO₆ octahedron]. Si has 4 O at 1.64 Å [SiO₄ tetrahedron, angles 100 to 114°]. O has 1 Si at 1.64 Å, 1 Al at 1.89 Å (Si–O–Al 131°) and 2 Fe at 2.23 and 2.36 Å. The shortest Fe–Si distance is 2.89 Å, Fe–Al 3.23 Å, Al–Si 3.23 Å, Fe–Fe 3.53 Å and Si–Si 3.53 Å.", "Formation energy: −2.289 eV per atom, from ferromagnetic bcc Fe (space group Im-3m), fcc Al (space group Fm-3m), Si (space group Fd-3m) and O₂ molecules.", "D3's coefficients for Fe aren't steady in this crystal. As its lengths go from 85% to 102%, their change moves D3's energy by 55 meV per atom, by the program s-dftd3. In our tests of HSE06+D3, crystals in which it moved by over 8 meV per atom typically came out 2% larger in volume than in r²SCAN+rVV10, and others 3% smaller. So this cell and its energy may be false.", "Magnetism: ferrimagnetic, with a net moment of 4.00 μB per formula unit (μ₀M = 0.242 T). Spins are opposed in half of the Fe–Fe pairs at 3.53 Å. The moments within atomic spheres, whose radii are about 0.4 of each atom's shortest bond and so grow with it, are Fe 3.46, 3.41 and −3.41; O 0.06, 0.00 and −0.06 μB.", "This is the lowest state found from 22 collinear starts. On the structure to which parallel spins first relaxed, rougher runs with fewer k-points give the states these energies in meV per Fe, by the share of Fe–Fe pairs that are opposed: 2/3 at 3.53 Å and half at 6.45 Å, −8.9; 2/3 at 3.53 Å and 2/3 at 6.45 Å, −8.5; half at 3.53 Å and all at 6.45 Å, −8.3; 2/3 at 3.53 Å and 1/3 at 6.45 Å, −7.7; this order (half at 3.53 Å and 2/3 at 6.45 Å), −7.2; parallel, 0. With each relaxed and with the full k-points, this state lies 5.9 meV per Fe below parallel spins. The order that is lowest in the list has no final run to set against this one, so the pattern of the opposed spins is in doubt. The list leaves out further states, from −7.1 up.", "Parallel spins gain 12.5 meV per Fe by a distortion that changes the crystal's symmetry, to which an opposed order led, and the comparison allows for that.", "This order strains the crystal by up to 0.3% and shifts atoms by up to 0.10 Å, which is averaged out in the structure above.", "Band gap (PBE+D3): 0.10 eV, direct, at a point near k = (0.33, 0.32, 0.32). Both edges belong to the minority spin. The valence bands are as high at H, to within 0.01 eV. The conduction bands are as low at N, to within 0.01 eV. Here k is in the reciprocal axes of the conventional cell."], "on_the_method": {"caveats": ["The order that is lowest in the list has no final run to set against this one, so the pattern of the opposed spins is in doubt.", "D3's coefficients for Fe aren't steady in this crystal. As its lengths go from 85% to 102%, their change moves D3's energy by 55 meV per atom, by the program s-dftd3. In our tests of HSE06+D3, crystals in which it moved by over 8 meV per atom typically came out 2% larger in volume than in r²SCAN+rVV10, and others 3% smaller. So this cell and its energy may be false.", "D3's coefficients change steeply with this crystal's size, which may have given it a false cell, energy, modulus or magnetic order.", "Its ground state is ferrimagnetic by opposed spins, unequal in size or number, on sites that are all alike in the starting structure."]}}, "run_times": {"this_calculation": ["The learned potential PET-OMat, first guess at the structure, which DFT may not use (80 atoms): 12 s on 4 vCPUs (Intel Xeon).", "PBE+D3 single point, 30 runs (spin-polarised): from 16 s (80 atoms, 32 k-points, light settings) to 4.2 min (80 atoms, 3×3×3 k-mesh, light settings) on 16 vCPUs, summing to 40 min.", "PBE+D3 single point (80 atoms, 3×3×3 k-mesh, light settings): 70 s on 4 vCPUs (Intel Xeon).", "PBE+D3 relaxation, 4 runs (80 atoms, spin-polarised): from 46 s to 5.5 min (both of those: 4×4×4 k-mesh, 7 steps) on 16 vCPUs, summing to 16 min.", "PBE+D3 single point with band energies, 2 runs (80 atoms, 4×4×4 k-mesh, spin-polarised): 2.9 min (bands at 53 k-points) and 9.0 min (bands at 51 k-points) on 16 vCPUs (AMD EPYC).", "s-dftd3, D3 dispersion energies at several volumes (80 atoms): 1 s on 4 vCPUs (AMD EPYC).", "Together these used 18 vCPU-hours."]}}